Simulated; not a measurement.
{"formula": "SnCl2", "space_group": "Pnma", "property": "electronic permittivity and Born charges", "method": {"name": "HSE06 perturbation theory, with the ions held, on the structure from r²SCAN+rVV10", "program": "dft", "known_error": "In our tests of HSE06 on 19 crystals without moments, the electronic permittivity was typically 2% from the measured one, and at worst 35% too low."}, "notes": ["The indices and the reflectance, at normal incidence, hold well below the gap and above the vibrations, and the polarisability is by Clausius and Mossotti's relation. A single permittivity is a mean over directions, and the single index and the reflectance follow from the mean electronic permittivity. The principal indices are listed lowest first, and the birefringence is their spread.", "Tensors have x along a and y in the plane of a and b, and a Born tensor is that of the atom at its site's listed position, with a row for each direction of the field. An element's sites are numbered in the structure's order.", "The structure's stability wasn't tested in HSE06.", "The values leave out spin–orbit coupling.", "The remaining notes are on the crystal's structure and ground state.", "The gap of a halide in r²SCAN+rVV10 is typically 25 to 35% too narrow, by our tests."], "caution": "Some of these results are doubtful; see the notes after them.", "values": {"electronic_permittivity": 4.55, "refractive_index": 2.13, "principal_refractive_indices": [2.029, 2.148, 2.221], "birefringence": 0.192, "reflectance_below_the_gap": 0.131, "electronic_polarisability_Å3_per_formula_unit": 10.2, "electronic_permittivity_tensor": [[4.62, 0, 0], [0, 4.93, 0], [0, 0, 4.12]], "born_charges_e": [{"site": "Sn", "mean": 3.5, "tensor": [[3.57, 0, 0.16], [0, 4.13, 0], [0, 0, 2.8]]}, {"site": "Cl1", "mean": -1.68, "tensor": [[-2.02, 0, -0.54], [0, -1.62, 0], [-0.23, 0, -1.4]]}, {"site": "Cl2", "mean": -1.82, "tensor": [[-1.55, 0, -0.52], [0, -2.5, 0], [-0.25, 0, -1.4]]}]}, "structure": {"cell": {"a": 7.827, "b": 4.316, "c": 9.304}, "sites": [["Sn", "4c", 0.2305, 0.25, 0.0708], ["Cl", "4c", 0.0226, 0.25, 0.8479], ["Cl", "4c", 0.143, 0.25, 0.4223]], "relaxed_in": "r²SCAN+rVV10", "starting_structure": "a measured one from the Crystallography Open Database"}, "ground_state": {"method": "r²SCAN+rVV10", "program": "dft", "energy_above_hull_meV_per_atom": 0, "magnetic_order": "none"}, "notes_on_the_results": {"notes": ["Those differ slightly, which adds to the error of any difference between the runs, and can by itself fail a check.", "The field's k-mesh was a little too coarse. So HSE06's response is corrected by two thirds of the change that r²SCAN shows from that mesh to a converged one, since HSE06's electronic permittivity changed by about that share in our tests. Uncorrected, the mean electronic permittivity is 4.43."]}, "run_times": {"this_property": ["HSE06 single point (12 atoms, 8 k-points): 5 s on 16 vCPUs (AMD EPYC).", "HSE06 DFPT permittivity and Born charges with their ground state (12 atoms, 8 k-points): 5.7 min on 16 vCPUs (AMD EPYC).", "r²SCAN DFPT permittivity and Born charges with their ground state (12 atoms, 8 k-points): 50 s on 4 vCPUs (AMD EPYC).", "r²SCAN DFPT permittivity and Born charges with their ground state (12 atoms, 36 k-points, further k-points of its own for the field's response): 13 s on 16 vCPUs (AMD EPYC).", "Together these used 1.7 vCPU-hours."]}}